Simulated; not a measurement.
{"formula": "YHf2ZrN4", "space_group": "Imma", "property": "plasma frequency and Fermi velocity", "method": {"name": "r²SCAN", "program": "The DFT code and BoltzTraP2 26.3.1", "known_error": "In our tests on 28 metals, its plasma frequencies missed the measured ones by 13% in the median and were mostly too high, most of all in the magnets Fe and FeSn, at 1.7 and 2.6 times the measured."}, "notes": ["BoltzTraP2 interpolated the bands from 9955 irreducible k-points. The sums over the Fermi surface are at 300 K, without spin–orbit coupling. The plasma frequency is Drude's, unscreened. All electrons are taken to have one mean free path λ, which isn't calculated. Correlations that make electrons heavier are left out."], "values": {"plasma_frequency_eV": 6.15, "rms_fermi_velocity_1e5_m_per_s": 8.3, "resistivity_times_mean_free_path_1e-16_ohm_m2": 11.4, "lowest_plasma_frequency_eV": 5.8, "highest_plasma_frequency_eV": 6.64, "resistivity_times_mean_free_path_along_best_axis_1e-16_ohm_m2": 10.1, "resistivity_times_mean_free_path_along_worst_axis_1e-16_ohm_m2": 12.5}, "structure": {"cell": {"a": 6.525, "b": 6.55, "c": 9.237}, "sites": [["Y", "4c", 0.25, 0.25, 0.25], ["Hf", "4a", 0, 0, 0], ["Hf", "4d", 0.25, 0.25, 0.75], ["Zr", "4b", 0, 0, 0.5], ["N", "8h", 0, 0.0158, 0.7538], ["N", "8i", 0.2423, 0.25, 0.9924]], "relaxed_in": "r²SCAN", "starting_structure": "a calculated one from the Alexandria database"}, "ground_state": {"method": "r²SCAN", "program": "dft", "energy_above_hull_meV_per_atom": 41, "magnetic_order": "none"}, "notes_on_the_results": {"notes": ["The plasma frequency is 6.64 eV along b, 5.99 along c and 5.80 along a, with a root mean square of 6.15. On their own k-mesh, these sums have 0.26 states per eV and atom at the Fermi level.", "The resistivity times λ is 10.1 × 10⁻¹⁶ Ω m² along b, 11.8 along c and 12.5 along a, with a harmonic mean of 11.4."]}, "run_times": {"this_property": ["r²SCAN single point with band energies, 19 runs (16 atoms, 6×6×6 k-mesh): from 9 s (bands at 64 k-points) to 59 s (bands at 1,125 k-points) on 16 vCPUs, summing to 12 min.", "BoltzTraP2, band interpolation and Boltzmann transport, 4 runs (16 atoms): from 6 s (5 bands, 64 irreducible k-points) to 12 s (6 bands, 1,166 irreducible k-points) on 4 vCPUs (AMD EPYC), summing to 32 s.", "BoltzTraP2, band interpolation and Boltzmann transport, 2 runs (16 atoms, 6 bands): 51 s (3,375 irreducible k-points) and 6.2 min (9,955 irreducible k-points) on 32 vCPUs (AMD EPYC).", "Together these used 6.9 vCPU-hours."]}}